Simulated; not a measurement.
{"fragment": "CCCCC", "formula": "C5", "face": "MnP-type RhSi(011)", "about": "Part of a survey of atoms and small clusters of C, B, Si and P, some with N or O, which a precursor or co-reactant might leave in the thermal atomic layer deposition of RhSi on itself. The slab was cut from the crystal at rev-vdW-DF2's lattice (a = 5.570, b = 3.107, c = 6.393 Å), and is 7.0 Å thick, with its lowest 50% of atoms held and Si outermost. In rev-vdW-DF2 it had the lowest surface energy of 38 endings of 9 low-index faces that aren't polar, each in its smallest cell, at chemical potentials midway between those of the film's equilibria with its two neighbouring solids. In rev-vdW-DF2's tests of this slab with Cl, CO and an adatom, a finer k-mesh than the energies' moved an energy of adsorption by up to 0.02 eV (1.2%), and more held layers by 0.05 eV (3.8%), where the percentages are of those energies' mean size. The film is taken to be this form of the crystal, though it may grow in another, or be amorphous.", "method": "Plane-wave PAW DFT. rev-vdW-DF2 made the structures and vibrations, from starts that learned potentials proposed, and r²SCAN+rVV10, optB88-vdW and RPBE are single points on those structures. optB88-vdW is close kin to rev-vdW-DF2, so their agreement shows little, and RPBE has no dispersion, so it binds large fragments too weakly. A star marks what is adsorbed. Each fragment is alone in its cell on a clean face, where a film that grows is crowded and rough. Energies are electronic, with no zero-point energy unless they say so. The slab is Rh48Si48, with its lowest 48 atoms held, in a cell of 1.58 nm² by 22.5 Å, with a dipole correction. Its k-mesh is 2×2 shifted for structures and 2×2 shifted for energies, which are extrapolated from a Gaussian smearing of 0.2 eV. Each energy had a search for lower electronic states. rev-vdW-DF2's also tested for a magnet, and the other methods have spin only where it found one. Free molecules and solids were relaxed in rev-vdW-DF2 too, in cells and meshes of their own, and each method has one cutoff for them and the slab. Atoms count as bonded within 1.22 times the sum of their covalent radii plus 0.1 Å, and hollows of different stacking aren't told apart. Wavenumbers are with the slab held still, so by the reduced mass the stretch of a bond to one of its atoms is too low, by up to about half where that atom is much the lighter.", "search": "The learned potential PET-MAD relaxed 112 starts, which were made by docking it at random sites. It then tried 96 changes to the lowest. Another learned potential relaxed 144 more starts. DFT relaxed 5 of the proposed structures.", "known_errors": ["Against 9 binding energies of H, O and small molecules on Ru, Rh and Ir, derived from measurements, the mean absolute error was 0.33 eV (29% of the mean size) in rev-vdW-DF2, 0.49 (43%) in r²SCAN+rVV10, 0.33 (29%) in optB88-vdW and 0.29 (25%) in RPBE. In rev-vdW-DF2, all of them were too strong. RPBE's error is mostly that of NH₃ and two alkanes, which it binds too weakly or not at all. In rev-vdW-DF2, 7 differences between them of over 0.2 eV (0.61 on average) were 25% off, and 100% had the right sign. So rev-vdW-DF2 missed our pass mark (0.2 eV and 25%, with differences under 50% off and 85% right in sign). Trends between faces are barely tested. No measured case had a halogen, a precursor or a large ligand, or was on Mo or a compound.", "No measured case had B, Si, P, a bare cluster or a C–C scission, and the error in an energy of formation grows with each atom.", "A random 75 early fragments were searched again, about three times as hard and from another seed. In rev-vdW-DF2 that found a state over 0.1 eV lower (3% of a mean formation energy) in 6 of them, by at most 0.8 eV. The larger ones among them had had about 50 to 65 starts on PET-MAD, where later ones have 112."], "first_starts_that_became_something_else_on_PET-MAD": {"ring-C5*": 1}, "formation_energy_eV": {"reaction": "5 CH4(g) → CCCCC* + 10 H2(g)", "rev-vdW-DF2": 10.21, "r²SCAN+rVV10": 11.11, "optB88-vdW": 10.07, "RPBE": 11.53, "range": "1.46 eV, 14% of their mean size (1.04 eV without RPBE)", "signs": "agree"}, "formation_energy_per_atom_eV": {"rev-vdW-DF2": 2.04, "r²SCAN+rVV10": 2.22, "optB88-vdW": 2.01, "RPBE": 2.31}, "in_rev-vdW-DF2": {"bonded": "C to 1 Rh and 1 Si (×2); C to 1 Rh (×2); C to 1 Si", "bonds_to_the_slab_Å": {"C1–Si(s)": [1.83], "C1–Rh(s)": [2.28], "C2–Rh(s)": [2.35], "C3–Si(s)": [1.99], "C4–Rh(s)": [2.39], "C5–Si(s)": [1.83], "C5–Rh(s)": [2.28]}, "own_bonds_Å": {"C1–C2": 1.27, "C2–C3": 1.39, "C3–C4": 1.37, "C4–C5": 1.28}, "bader_charge_e": -2.24, "bader_charges_e": {"C1": -0.68, "C2": -0.23, "C3": -0.42, "C4": -0.17, "C5": -0.73}, "work_function_eV": {"clean": 4.84, "with_it": 4.95}, "d_band_centre_of_the_bonded_atoms_when_clean_eV": -2.06, "largest_move_of_a_slab_atom_Å": 0.37, "poses_and_their_eV_above_it_on_the_structures_mesh": [["C to 1 Rh and 1 Si (×2); C to 1 Rh (×2); C to 1 Si", 0.0], ["C to 2 Rh and 1 Si (×2); C to 1 Rh; C to 1 Rh and 1 Si", 0.22], ["C to 1 Rh and 1 Si (×2)", 0.29], ["C to 2 Rh and 1 Si (×2); C to 1 Rh (×2)", 0.45]], "structure_Å": "C1 0.00 0.00 1.37; C2 0.55 1.12 1.64; C3 1.65 1.95 1.59; C4 2.01 3.25 1.83; C5 2.77 4.19 1.43; Rh(s) 0.40 0.89 -0.70; Si(s) 0.14 -1.44 0.24; Si(s) 2.91 1.15 0.27; Rh(s) 1.95 3.43 -0.55; Si(s) 4.04 4.65 0.20"}, "run_times": ["a search for a fragment's poses with the learned potential PET-MAD (101 atoms): 751 s on 16 vCPUs (Intel Xeon).", "relaxations with a learned potential, and not DFT (101 atoms): 12 s on one shared H100.", "rev-vdW-DF2 relaxation of a slab, 6 runs (96 to 101 atoms): 34 to 168 s each on 16 vCPUs (AMD EPYC, Intel Xeon).", "rev-vdW-DF2 single point on a slab, with a search for lower electronic states, 3 runs (96 to 101 atoms): 20 to 244 s each on 16 vCPUs (AMD EPYC).", "r²SCAN+rVV10 single point on a slab, with a search for lower electronic states, 2 runs (96 to 101 atoms): 98 to 338 s each on 16 vCPUs (AMD EPYC, Intel Xeon).", "optB88-vdW single point on a slab, with a search for lower electronic states, 2 runs (96 to 101 atoms): 34 to 64 s each on 16 vCPUs (AMD EPYC, Intel Xeon).", "RPBE single point on a slab, with a search for lower electronic states, 2 runs (96 to 101 atoms): 19 to 46 s each on 16 vCPUs (AMD EPYC, Intel Xeon).", "rev-vdW-DF2 force constants of an adsorbate by finite differences in the DFT code (101 atoms): 733 s on 16 vCPUs (AMD EPYC)."]}